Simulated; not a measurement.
{"formula": "CsFe2As2", "space_group": "I4/mmm", "property": "magnetic ground state among collinear orders", "method": {"name": "r²SCAN", "program": "dft", "known_error": "On insulators without a U in our tests, it told rightly whether a magnet has a net moment or is an antiferromagnet in 124 of 135, missed measured ordered moments by 0.4 μB on average, and gave an order to 9 of 22 that really have none. Its competing phases and elements may have used one too. Put on one zero, their energies agreed within 0.13 meV per atom in nine of ten, but about one magnetic run in fifty ended in another state."}, "notes": ["The moments are spins alone, and a site's is that within a sphere whose radius is about 0.4 of its atom's shortest bond.", "In square sheets of Fe in tetrahedra, r²SCAN gives moments that are too large, and often a gap. Real crystals with such sheets are mostly metals, with smaller moments or, as in FeSe and LiFeAs, no magnetic order."], "caution": "Some of these results are doubtful; see the notes after them.", "structure": {"cell": {"a": 3.986, "c": 15.307}, "sites": [["Cs", "2a", 0, 0, 0], ["Fe", "4d", 0, 0.5, 0.25], ["As", "4e", 0, 0, 0.341]], "relaxed_in": "r²SCAN", "starting_structure": "a calculated one from the Materials Project"}, "values": {"magnetic_order": "antiferromagnetic", "kind_of_order_is_decided_in_this_method": true, "net_moment_μB_per_formula_unit": 0.0, "site_moments_μB": {"Fe": [2.97, -2.97]}, "list_of_orders": [{"order": "the ground state's order (spins opposed in 3/4 of the Fe–Fe pairs at 2.82 Å and half at 7.65 Å)", "energy_meV_per_magnetic_atom": -412}, {"order": "spins opposed in all of the Fe–Fe pairs at 2.82 Å and all at 7.65 Å", "energy_meV_per_magnetic_atom": -353}, {"order": "spins opposed in all of the Fe–Fe pairs at 2.82 Å and none at 7.65 Å", "energy_meV_per_magnetic_atom": -351}, {"order": "spins opposed in half of the Fe–Fe pairs at 2.82 Å and all at 7.65 Å", "energy_meV_per_magnetic_atom": -303}, {"order": "parallel spins", "energy_meV_per_magnetic_atom": 0}]}, "measured": ["Measurements find no magnetic order, down to 2 K, by magnetic susceptibility, on a single crystal (Wang et al., arXiv:1302.5612, 2013)."], "ground_state": {"method": "r²SCAN", "program": "dft", "energy_above_hull_meV_per_atom": 0}, "notes_on_the_results": {"notes": ["By their coarse meshes of k-points, the list's energies can be several meV off.", "Spins are opposed in 3/4 of the Fe–Fe pairs at 2.82 Å and in half at 3.99 Å.", "This is the lowest state found from 30 collinear starts. The list's distances and energies, per Fe, are from rougher runs with fewer k-points, on one structure close to the final one. With the two compared states relaxed and with the full k-points, this state lies 418 meV per Fe below parallel spins. The list leaves out further states, from −287 up. In the list, the states at −353, −351, −303 and 0 are metals.", "In its magnetic order, a distortion strains the crystal by up to 1.6% and shifts atoms by up to 0.06 Å, which is averaged out in the structure that is given."]}}